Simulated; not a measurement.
{"property": "capture of carriers at a defect's level", "host": "α-Al₂O₃", "formula": "Al2O3", "space_group": "R-3c", "defect": "C on a site of O next to Hf on a site of Al", "symbol": "C_O–Hf_Al", "level": "(+3/+2)", "method": "Every value is calculated by DFT, and not measured, in our plane-wave PAW DFT code. Each is under its method's name: the screened hybrid HSE06; DD-r²SCAN, which is r²SCAN with a share of 1/ε∞ = 0.322 of unscreened exact exchange; the middle-range hybrid HISS; or plain r²SCAN, whose gap is too narrow. The cell has 190 sites, on r²SCAN's lattice, with one mean-value k-point and smooth cutoffs centred on 510 eV (HSE06 and HISS) and 540 eV (DD-r²SCAN and r²SCAN). Each charge's start came from a search of many sites, shapes and spins in r²SCAN and HSE06, on an earlier build. HSE06 relaxed those starts. To find two states that a downhill path joins, one charge's structure is then given the other charge and relaxed. Each method relaxed both states at those spins, and followed each along the line through the minima, with closed shells kept unpolarised. Lower electronic states were searched for at both minima's structures, and not at the other points. The points take a looser SCF tolerance than the default, which moved a test's energy by under 0.2 meV. Where the carrier leaves its orbital on the defect, the difference of the two curves is extended as a straight line. Levels have Kumagai and Oba's correction (Phys. Rev. B 89, 195205), and count from that method's own band edges. The ions beyond the cell are added, as a second vibration that a point charge displaces, to the relaxation energies, Huang–Rhys factors, light, barriers and cross-sections. Cross-sections follow Alkauskas, Yan and Van de Walle (Phys. Rev. B 90, 075202), on each method's anharmonic curves. All take HSE06's electron–phonon coupling with the bands within 26 meV of the edge, uncorrected for the cell's charge, and a point charge's Sommerfeld factor at HSE06's harmonic mean mass. That analysis is by our own code. There is no spin–orbit coupling, dispersion term, vibrational entropy or narrowing of the gap by vibrations.", "lab_check": {"result": "This kind missed most of the marks that were set before it was compared with measurements. Only its levels passed. The figures are HSE06's, mostly for Si, Ge and GaN, and no gate oxide or silicon nitride was checked.", "levels": "Passed in HSE06 and DD-r²SCAN, and missed in the other two. 55 of 57 were found, and missed by 0.13 eV on average (10% of the gap), and by up to 0.67. DD-r²SCAN's missed by 0.13, HISS's by 0.18 and r²SCAN's by 0.28. Differences within a host missed by 0.14 eV, which is 90% of their mean size, though those over 0.2 eV had the right sign in 93% of pairs. The only three in oxides (Ga₂O₃ and ZnO) were all about 0.4 eV too shallow (34 to 71% of their depth). HSE06's gaps of GaN and AlN are 8% too narrow, and the other hybrids' 5 to 16% too wide. Oxides' gaps may be further off.", "relaxation_energies": "Missed. 20 were too large by 0.17 eV on average (53% of the measured mean), as an offset and not a factor, and the other hybrids' were larger still. In GaN about 0.07 eV of that comes from how the measured ones are defined. Changes within a host were good to 28%, and those over 0.1 eV had the right sign in 96% of pairs. Ten phonon energies were 37% too low, largely as they leave out the ions beyond the cell.", "light": "Missed. All 16 energies were too low, by 0.45 eV on average (17%; DD-r²SCAN's missed by 12% and HISS's by 11%) and by up to 1.3 in ZnO, though changes over 0.2 eV within a host all had the right sign. Ten widths in GaN were within 11% on average, but their order was unreliable.", "cross_sections": "Missed badly. 30 of 44 got a value. The 16 that release under three times their relaxation energy were off by a median factor of 10, and by up to 10⁵. The other 14 were off by a median factor of about 6,000, and by up to 10¹⁰ or more, nearly all too low, as were all 7 at attractive centres.", "barriers": "Missed. The cross-sections' own had a value for only 11, which missed by 0.02 eV on average, or as much as their size. Of the 16 classical barriers on the curves, 8 were under 0.1 eV, and the rest were 0.12 to 2.3 eV. So a high barrier or a small cross-section here doesn't show that the real capture is slow."}, "known_error": "A random sample, of 69 levels of 25 defects, was repeated in HSE06 in a cell about twice as large, at one k-point. In gaps over 2 eV the levels moved by 0.3% of the gap on average, the relaxation energies by 1.5% of their mean and the barriers by 5% of theirs. In narrower gaps those were 1.3%, 7% and 27%, the last mostly in a few cases. Cross-sections typically moved under twofold, but at worst by over 10⁵ (in Ge). By the later, fuller set of those repeats, about one in nine distances between the minima, and one in seven Huang–Rhys factors, moved by 10% or more. Searching 26 crossings in all coordinates changed their barriers by about 20% of their mean, and lowered 5 by over 0.1 eV. In a small cell, VASP's HSE06 repeated 172 sums of the two relaxation energies to 0.3% of their mean in the wider gaps, and to 0.5% in the narrower. In one more it ended in another electronic state, and was 55% higher. A barrier that rests on an extended curve is rough. Searching 61 defects again, with three times the random moves, found a lower state at 7 of their 183 stable charges (4%).", "definitions": "Q is the mass-weighted distance along the straight line from the higher charge's minimum (x = 0) to the lower's (x = 1). A charge's relaxation energy is its energy at the other's structure above its own minimum. Its phonon energy is from the cell's curvature along Q about that minimum, and its Huang–Rhys factor counts the phonons in its relaxation. A barrier on the curves is the least classical energy at which the two states meet, with the carrier at its band's edge. Tunnelling or a crossing off the line can make a real activation energy far lower, and a repulsive centre's field adds to it. Marcus's is (released − λ)²/4λ, for the mean relaxation energy λ, where the two are within twofold. A capture is inverted if it releases more than the final charge's relaxation energy. Light's energies are vertical ones, between the level and that band's edge. They're given where they lie in the gap and both charges keep the carrier on the defect, and don't show that it glows. A width is at half height, for a Gaussian. It takes one vibration along the line for all those in the cell, and so is narrower than they would give wherever soft and stiff ones both take part. A cross-section is for direct capture by many phonons alone, into one final structure, and is the coefficient over √(3kT/m), with the density-of-states mass. It leaves out capture through excited or hydrogen-like states, other vibrations, Auger capture and light, so a real one can be far larger. The carrier is taken to be in its band, though many oxides trap holes by themselves. A host's atom between the sites, with an empty site beside it, has sometimes just swung aside by about 1 Å, with its bonds whole. A small v is a vacancy.", "notes_with_values_in_HSE06_unless_they_name_another_method": ["Some of these results are doubtful; see the notes after them."], "band_gap_eV": {"HSE06": 8.11, "DD-r²SCAN": 10.15, "HISS": 9.45, "r²SCAN": 7.15}, "level_above_valence_band_eV": {"HSE06": 2.08, "DD-r²SCAN": 2.94, "HISS": 2.62, "r²SCAN": 1.09}, "distance_between_the_minima_u½Å": {"HSE06": 3.69, "DD-r²SCAN": 3.66, "HISS": 3.71, "r²SCAN": 3.59}, "longest_move_of_an_atom_Å": {"HSE06": 0.51, "DD-r²SCAN": 0.51, "HISS": 0.52, "r²SCAN": 0.5}, "part_of_each_relaxation_energy_from_ions_beyond_the_cell_eV": 0.39, "states": [{"charge": 3, "net_spin_μB": 0, "structure_in_HSE06": "One C lies between the sites, with 2 O at 1.51 to 1.56 Å and 3 Al at 2.04 to 2.16 Å. One Hf lies on a 6-fold site of Al, with 5 O at 1.92 to 2.14 Å and 1 C at 2.95 Å. A 4-fold site of O is empty, 1.01 Å from the C and 2.07 Å from the Hf. Those two atoms are 2.95 Å apart. Of the host's other atoms, these have drawn apart: Al–O from 1.97 to 2.66 Å.", "relaxation_energy_eV": {"HSE06": 2.14, "DD-r²SCAN": 2.28, "HISS": 2.34, "r²SCAN": 1.78}, "phonon_energy_meV": {"HSE06": 64, "DD-r²SCAN": 65, "HISS": 68, "r²SCAN": 55}, "Huang_Rhys_factor": {"HSE06": 31.0, "DD-r²SCAN": 33.0, "HISS": 32.0, "r²SCAN": 29.0}}, {"charge": 2, "net_spin_μB": 1, "structure_in_HSE06": "One C lies 0.60 Å from a 4-fold site of O, with 1 O at 1.50 Å, 3 Al at 2.00 to 2.14 Å and 1 Hf at 2.34 Å. One Hf lies on a 6-fold site of Al, with 5 O at 1.97 to 2.18 Å and 1 C at 2.34 Å. Those two atoms are 2.34 Å apart. Of the host's other atoms, these have drawn apart: Al–O from 1.97 to 2.81 Å.", "relaxation_energy_eV": {"HSE06": 4.03, "DD-r²SCAN": 4.33, "HISS": 4.34, "r²SCAN": 3.93}, "phonon_energy_meV": {"HSE06": 53, "DD-r²SCAN": 55, "HISS": 55, "r²SCAN": 52}, "Huang_Rhys_factor": {"HSE06": 72.0, "DD-r²SCAN": 75.0, "HISS": 76.0, "r²SCAN": 71.0}}], "electron_capture": {"reaction": "C_O–Hf_Al(+3) + e⁻ → C_O–Hf_Al(+2)", "centre": "attractive", "energy_released_eV": {"HSE06": 6.03, "DD-r²SCAN": 7.21, "HISS": 6.82, "r²SCAN": 6.06}, "barrier_on_the_curves_eV": {"DD-r²SCAN": "not found, as the level stops moving", "HISS": "not found, as the level stops moving"}, "Marcus's_barrier_eV": {"HSE06": 0.7, "DD-r²SCAN": 1.15, "HISS": 0.9}, "emitted_light_eV": {"HSE06": 2.01, "DD-r²SCAN": 2.88, "HISS": 2.48, "r²SCAN": 2.13}, "its_width_at_0_K_eV": {"HSE06": 0.72, "DD-r²SCAN": 0.73, "HISS": 0.69, "r²SCAN": 0.81}, "absorbed_light_that_frees_the_carrier_eV": {"DD-r²SCAN": 9.49, "HISS": 9.16}, "doubts_on_the_cross_section": "An attractive centre often captures much faster through its hydrogen-like states.", "direct_multiphonon_cross_section_at_300_K_cm²": {"HSE06": 1.4e-20, "r²SCAN": 1.4e-20}, "in_HSE06": {"coupling_eV_per_u½Å": 0.026, "coupling_taken_at": "C_O–Hf_Al(+2)", "Sommerfeld_factor_at_300_K": 30.0, "coefficient_at_300_K_cm³_per_s": 2.6e-13, "cross_section_cm²": {"150 K": 1.8e-20, "450 K": 2.2e-20}, "its_activation_energy_near_300_K_eV": 0.01}}, "hole_capture": {"reaction": "C_O–Hf_Al(+2) + h⁺ → C_O–Hf_Al(+3)", "centre": "repulsive", "energy_released_eV": {"HSE06": 2.08, "DD-r²SCAN": 2.94, "HISS": 2.62, "r²SCAN": 1.09}, "barrier_on_the_curves_eV": {"HSE06": 0.0, "HISS": 0.02}, "Marcus's_barrier_eV": {"HSE06": 0.08, "DD-r²SCAN": 0.01, "HISS": 0.04}, "emitted_light_eV": {"DD-r²SCAN": 0.66, "HISS": 0.28}, "absorbed_light_that_frees_the_carrier_eV": {"HSE06": 6.11, "DD-r²SCAN": 7.27, "HISS": 6.97, "r²SCAN": 5.02}, "doubts_on_the_cross_section": "The coupling along the line is very weak, as it is where symmetry forbids it, so other vibrations, or a band just past the edge, may carry the capture. A point charge overstates the repulsion of so heavy or weakly screened a carrier.", "direct_multiphonon_cross_section_at_300_K_cm²": {"HSE06": 3e-22, "DD-r²SCAN": 2.3e-23, "HISS": 1.7e-22, "r²SCAN": 4.4e-24}, "its_range_among_the_hybrids_in_decades": 1.1, "in_HSE06": {"coupling_eV_per_u½Å": 0.0012, "coupling_taken_at": "C_O–Hf_Al(+3)", "Sommerfeld_factor_at_300_K": 5.9e-06, "coefficient_at_300_K_cm³_per_s": 2.4e-15, "cross_section_cm²": {"150 K": 8.4e-24, "450 K": 1.5e-21}, "its_activation_energy_near_300_K_eV": 0.11}}, "agreement_between_methods": {"the_level_lies": {"in the gap's lower half": "HSE06, DD-r²SCAN, HISS and r²SCAN"}, "the_lower_barrier_on_the_curves_is": {"the hole's": "HSE06 and r²SCAN"}, "the_electron's_capture_is": {"inverted": "HSE06, DD-r²SCAN, HISS and r²SCAN"}, "the_hole's_capture_is": {"not inverted": "HSE06 and r²SCAN", "inverted": "DD-r²SCAN and HISS"}, "range_of_λ_among_the_hybrids_as_percent_of_its_mean": 8}, "atoms_in_HSE06": {"orbital_that_takes_the_carrier": "By Löwdin's projections at x = 0.4 and one k-point, which can make like atoms differ, it has 49% on C1 (mostly p), 19% on O2 (mostly p) and 11% on Hf1 (mostly d), and 0% on the half of the atoms that is furthest from the defect.", "bonds_and_near_distances_that_change_most_Å_from_+3_to_+2": ["O2–C1 1.558 → 2.504", "C1–Hf1 2.954 → 2.341", "Al5–O2 2.462 → 2.004", "Al3–C1 2.159 → 2.032", "Al4–O2 1.971 → 1.854", "Al3–O6 2.147 → 2.260"], "columns": "atom | place at x = 0, in Å from the defect's middle | move to x = 1, in Å | moments at x = 0 and 1, in μB | Bader charges likewise", "nearest_atoms": ["C1 | -0.65 0.50 1.01 | 0.23 -0.27 -0.37 | 0.00 0.52 | -0.52 -1.03", "Hf1 | 0.68 -0.90 -1.23 | -0.07 0.04 0.07 | 0.00 0.09 | 2.70 2.68", "O1 | -0.88 -0.62 2.00 | 0.04 0.07 -0.14 | 0.00 0.06 | -1.44 -1.42", "O2 | -0.84 1.65 2.04 | 0.10 0.31 0.38 | 0.00 0.06 | -1.43 -1.69", "O5 | 1.67 0.67 -1.92 | 0.00 -0.03 -0.01 | 0.00 0.00 | -1.59 -1.60", "Al1 | 0.84 1.99 1.12 | -0.10 -0.03 0.04 | 0.00 0.05 | 2.56 2.56", "Al2 | -1.94 0.57 -0.57 | 0.03 -0.03 -0.07 | 0.00 0.03 | 2.55 2.56", "O6 | -0.01 -2.13 0.26 | 0.00 -0.12 -0.02 | 0.00 0.04 | -1.60 -1.59", "Al3 | 0.94 -0.82 1.66 | 0.07 0.00 -0.01 | 0.00 0.03 | 2.57 2.57", "O7 | 2.19 -0.79 0.28 | 0.06 -0.06 -0.01 | 0.00 0.01 | -1.66 -1.67", "Al4 | -1.75 3.29 1.43 | 0.06 -0.01 0.10 | 0.00 0.01 | 2.59 2.59", "Al5 | 0.83 1.86 3.83 | -0.09 0.04 -0.06 | 0.00 0.00 | 2.58 2.59"]}, "curves_in_HSE06": {"columns": "x | Q in u½Å | the cell's energy in eV above its own minimum, of C_O–Hf_Al(+3) | of C_O–Hf_Al(+2). Brackets mark a point that the curve leaves out, as one charge's electrons are changing their state there or before it, and a dash one that wasn't obtained.", "points": ["-0.43 | -1.60 | 2.683 | (7.250)", "-0.35 | -1.30 | 1.461 | (5.929)", "-0.26 | -0.94 | 0.621 | 4.952", "-0.20 | -0.76 | 0.359 | 4.603", "0.00 | 0.00 | 0.000 | 3.631", "0.20 | 0.74 | 0.161 | 2.566", "0.40 | 1.48 | 0.476 | 1.480", "0.60 | 2.21 | 0.841 | 0.669", "0.80 | 2.95 | 1.250 | 0.172", "1.00 | 3.69 | 1.747 | 0.000", "1.18 | 4.36 | 2.343 | 0.157", "1.35 | 4.99 | 3.102 | 0.622", "1.52 | 5.60 | 4.109 | 1.428", "1.68 | 6.20 | 5.453 | 2.634"]}, "host_crystal": {"primitive_cell_Å": ["-4.7596 0.0000 0.0000", "2.3798 -4.1219 0.0000", "-2.3798 1.3740 4.3321"], "supercell_matrix": [[-2, -3, -1], [0, 2, -1], [3, 0, -1]], "nearest_image_Å": 12.7, "means_over_directions_in_r²SCAN": {"optical_permittivity": 3.1, "static_permittivity": 10.1, "mean_longitudinal_optical_phonon_meV": 108}, "masses_of_one_band_and_valley_in_HSE06": {"electron": {"density_of_states": 0.38, "harmonic_mean": 0.38}, "hole": {"density_of_states": 2.1, "harmonic_mean": 0.9}}}, "notes_on_the_results": {"notes_with_values_in_HSE06_unless_they_name_another_method": ["This C_O–Hf_Al(+3) lies 0.28 eV above the lowest that was found at that charge, and so is metastable. The level between the two charges' lowest states is at 2.37 eV from the valence band's edge.", "In C_O–Hf_Al(+3), C has left its site.", "The search for starts, in HSE06 or r²SCAN, met a state well under its own lowest C_O–Hf_Al(+3), at this charge or another, in which the host had rearranged further or another defect had formed. That state wasn't taken as a start.", "At the other charge's structure C_O–Hf_Al(+3) has a lower electronic state than the one whose values are given: by 0.19 eV in HSE06 (net spin 0 μB), 0.37 eV in DD-r²SCAN (net spin 0 μB), 0.27 eV in HISS (net spin 0 μB) and 0.21 eV in r²SCAN (net spin 2 μB).", "The search for starts, in HSE06 or r²SCAN, met a state well under its own lowest C_O–Hf_Al(+2), at this charge or another, in which the host had rearranged further or another defect had formed. That state wasn't taken as a start.", "In the search for starts this pair at +3 lay above its separated parts at every Fermi level, so there it isn't bound, and would last only while they can't move.", "In HSE06 and r²SCAN the carrier moves to other atoms on the way to the conduction band, and the curves follow it. Its first orbital might give a lower barrier.", "In DD-r²SCAN and HISS the level stops moving along the line before it reaches the conduction band. An excited state, which an extended curve may follow, or other motions could still take it there, so this doesn't show that electrons are captured slowly.", "In DD-r²SCAN and HISS the carrier moves to other atoms on the way to the conduction band, and the curves follow it. Its first orbital might still reach the band."]}, "run_times": ["HSE06 relaxation and search for lower electronic states in our DFT code, 4 runs (190 atoms): 23 to 32 s each on one H100.", "HSE06 in our DFT code: both charges' relaxations, the points of both curves, and the searches for lower electronic states (190 atoms): 194 s on one H100.", "HSE06 relaxation of the perfect supercell, and band edges in the primitive cell, in our DFT code (190 atoms): 22 s on one H200.", "HSE06 electron–phonon couplings with the band edges in our DFT code (190 atoms): 140 s on one H100.", "DD-r²SCAN in our DFT code: both charges' relaxations, the points of both curves, and the searches for lower electronic states (190 atoms): 253 s on one H100.", "DD-r²SCAN relaxation of the perfect supercell, and band edges in the primitive cell, in our DFT code (190 atoms): 14 s on one H200.", "HISS in our DFT code: both charges' relaxations, the points of both curves, and the searches for lower electronic states (190 atoms): 261 s on one H100.", "HISS relaxation of the perfect supercell, and band edges in the primitive cell, in our DFT code (190 atoms): 28 s on one H200.", "r²SCAN in our DFT code: both charges' relaxations, the points of both curves, and the searches for lower electronic states (190 atoms): 955 s on 32 vCPUs (AMD EPYC 9755).", "r²SCAN relaxation of the perfect supercell, and band edges in the primitive cell, in our DFT code (190 atoms): 12 s on 32 vCPUs (AMD EPYC)."]}